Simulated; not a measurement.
{"formula": "Cr5Mn", "space_group": "C2/m", "property": "orbital make-up of the electronic states", "method": {"name": "r²SCAN, with Löwdin's projections of the states", "program": "our DFT code", "known_error": "In our tests on 61 crystals, our DFT code and VASP agreed within 0.05 eV on a centre and 1 point on a share nine times in ten, but another choice of orbitals often changes a share by 10 to 60% of itself, and typically moves a centre by 0.1 eV, or by 0.3 for an early metal's d and 0.7 for a metal's p."}, "notes": ["Our DFT code projects the states on free atoms' orbitals, made orthogonal by Löwdin's method, and our own script averages over energy, so counts and shares are approximate.", "A shell's centre is the mean energy of the middle 80% of its filled states, over all its element's atoms, and its marks are the means around their 10% and 90% points. Its count includes its share of the bonds, so a formally empty shell has one too.", "Energies are from the Fermi level, and states are counted down to −12 eV, or −17 for Cr 3d. A shell may have gaps between its marks, so its centre is a mean and needn't be a level. Weight in a distant band can pull a mark far out, and the centre too.", "Densities of states are of both spins, and are converged to about 5%, except beside narrow peaks and in dips. Those at the Fermi level are averaged over about 0.1 eV, so beside a steep edge they take in its tail.", "The rest of the states lies in shells that aren't named, such as most elements' outer s, or in no orbital, as between the atoms. Most metals' empty p shells aren't projected on, so their neighbours' counts and shares take in part of that weight.", "The remaining notes are on the crystal's structure and ground state.", "r²SCAN puts the magnetic metals Cr, Fe and Co too low in energy beside many of their compounds, so one that has been made can seem unstable, most of all where that element is among its competing phases.", "r²SCAN can give a metal moments that are too large, or that the real one lacks, and can choose the wrong order.", "r²SCAN's large moments on Cr made several metals' volumes over 5% too large in our tests."], "structure": {"cell": {"a": 9.466, "b": 2.979, "c": 5.969, "beta": 108.37}, "sites": [["Cr", "2a", 0, 0, 0], ["Cr", "4i", 0.3329, 0, 0.6678], ["Cr", "4i", 0.3323, 0, 0.165], ["Mn", "2c", 0, 0, 0.5]], "relaxed_in": "r²SCAN", "starting_structure": "a calculated one from the Alexandria database"}, "values": {"filled_shells": {"Cr 3d": {"electrons_per_atom": 5.0, "centre_eV": -2.76, "lower_mark_eV": -4.2, "upper_mark_eV": -1.6}, "Mn 3d": {"electrons_per_atom": 5.6, "centre_eV": -3.57, "lower_mark_eV": -4.7, "upper_mark_eV": -1.9}}, "states_at_the_fermi_level_per_eV_per_atom": 0.55, "mean_states_per_eV_per_atom_in_ranges_from_the_fermi_level": {"−1.5 to 0 eV": 0.32, "−0.3 to 0 eV": 0.35, "0 to 0.3 eV": 0.59, "0 to 1.5 eV": 1.59}, "shares_at_the_fermi_level_percent": {"Cr 3d": 70, "Mn 3d": 16, "the rest": 15}, "states_at_the_fermi_level_per_eV_per_atom_of_its_element": {"Cr 3d": 0.46, "Mn 3d": 0.51}}, "ground_state": {"method": "r²SCAN", "program": "our DFT code", "energy_above_hull_meV_per_atom": 26, "magnetic_order": "antiferromagnetic"}, "notes_on_the_results": {"notes": ["Within 1.5 eV of the Fermi level the density of states, per eV and atom and averaged over about 0.1 eV, is highest (2.45) at +1.40 eV. Within 1.5 eV of the Fermi level it is lowest (0.15) at −0.70 eV."]}, "run_times": {"this_property": ["Our DFT code, r²SCAN single point with density of states (12 atoms, 336 k-points, 2,112-point k-mesh for the density of states, spin-polarised): 74 s on 16 vCPUs (AMD EPYC)."]}}